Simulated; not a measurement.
{"formula": "NaMn2CrF8", "space_group": "Cmmm", "property": "magnetic ordering temperature, exchange couplings and magnons", "method": {"name": "r²SCAN+U (U = 1.7 eV on Mn and 1 eV on Cr) fit to collinear orders' energies, with a classical Monte Carlo", "program": "The DFT code and UppASD 6.0.2", "known_error": "On oxides and fluorides with a U it was mostly too low, and came within a quarter of the measured ordering temperature for 7 of 9 in our first test but only 1 of 11 in a second, where it gave 0.1 to 2 times the measured one, and it was far too high for a ferromagnetic iodide."}, "notes": ["The couplings are from the energies of collinear orders, with the relaxed crystal held. 23 runs were made, in cells of up to 24 atoms. The k-meshes have 32 to 72 points.", "The Curie–Weiss temperature is much rougher than an ordering temperature, and can have the wrong sign where couplings compete.", "A coupling's neighbours are the number of such pairs that an atom of its first site has, on average.", "With a U the couplings and magnons may still be too strong. Classical spins order too low, which can hide that in the temperature.", "The remaining notes are on the crystal's structure and ground state.", "In our tests on five chlorides and bromides, the gap in r²SCAN with a U was up to 1.5 eV too narrow. We have tested no fluoride, whose gap may be several eV too narrow.", "r²SCAN+U can choose the wrong magnetic order, or give one to a crystal that really has none."], "caution": "Some of these results are doubtful; see the notes after them.", "structure": {"cell": {"a": 6.802, "b": 6.833, "c": 6.585}, "sites": [["Na", "2a", 0, 0, 0], ["Mn", "4l", 0, 0.5, 0.2478], ["Cr", "2d", 0, 0, 0.5], ["F", "4i", 0, 0.3133, 0], ["F", "4j", 0, 0.2859, 0.5], ["F", "8o", 0.1935, 0, 0.2892]], "relaxed_in": "r²SCAN+U (U = 1.7 eV on Mn and 1 eV on Cr)", "starting_structure": "a calculated one from the Alexandria database"}, "values": {"curie_temperature_K": 20, "mean_field_temperature_K": 28, "curie_weiss_temperature_K": 23, "model_keeps_the_order": true, "magnon_bandwidth_meV": 8.1, "spin_wave_stiffness_meV_Å2": 7.3, "exchange_stiffness_pJ_per_m": 0.25, "mean_spins_with_what_they_induce_μB": {"Mn": 5.0, "Cr": 3.0}, "chief_couplings": [{"pair": "Mn–Mn", "distance_Å": 3.26, "neighbours": 1, "J_meV": 1.33}, {"pair": "Mn–Mn", "distance_Å": 5.85, "neighbours": 4, "J_meV": 0.07}, {"pair": "Mn–Cr", "distance_Å": 3.79, "neighbours": 2, "J_meV": 1.47}, {"pair": "Mn–Cr", "distance_Å": 3.79, "neighbours": 2, "J_meV": 0.78}]}, "ground_state": {"method": "r²SCAN+U", "program": "dft", "energy_above_hull_meV_per_atom": 15, "magnetic_order": "ferromagnetic"}, "notes_on_the_results": {"notes": ["They are fitted to E = −Σ J e·e over pairs of unit vectors, so a positive J favours parallel spins. There are 14 couplings, out to 6.8 Å, which take in those of longer bonds. Of the couplings, 10 are too small to tell from none, and taken as none. The fit misses the energies by 0.08 meV per spin, where those energies span 6.9 meV per spin. With only 7 of the couplings it misses by 0.10, so the others may be standing in for something else, and the results are rough.", "All of one atom's couplings add up to: Mn +6.11, Cr +8.97 meV.", "In the model this order is stable against every small turn, so no spiral, canting or other order lies lower.", "The magnons are from linear spin-wave theory without anisotropy. Their stiffness is the geometric mean of three principal values that run from 5.8 to 11 meV Å².", "With the same couplings, quantum spins that all had one S would have mean-field and Curie–Weiss temperatures (S + 1)/S times as large as these classical ones. But the model's moments differ in size, and if the real spins do too, no such factor holds."]}, "run_times": {"this_property": ["r²SCAN+U single point, 19 runs (spin-polarised): from 17 s (12 atoms, 72 k-points) to 74 s (24 atoms, 32 k-points) on 4 vCPUs (Intel Xeon), summing to 11 min.", "r²SCAN+U single point, 4 runs (24 atoms, spin-polarised): from 10 s (32 k-points) to 14 s (36 k-points) on 16 vCPUs (Intel Xeon), summing to 47 s.", "UppASD, classical Heisenberg Monte Carlo temperature scan with the model's ground state and spin waves (3 spins and 13 couplings per cell, supercells of some thousands of spins): 25 s on 16 vCPUs (AMD EPYC).", "Together these used 65 vCPU-minutes."]}}